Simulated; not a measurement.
{"formula": "HgZnS2", "space_group": "Cm", "property": "point defect", "of": {"defect": "interstitial H"}, "method": {"name": "DD-RSH-CAM supercell at one k-point, with the atoms held where r²SCAN left them after a search in PBEsol, and corrected for its size", "program": "VASP 6.6.1, with our DFT code for the band gap and the permittivities, and pydefect 0.10.1 for the correction", "known_error": "Hydrogen's levels were 0.13 eV from measured ones on average in eight semiconductors."}, "notes": ["Charges from +1 to −1 were calculated, in a supercell of 48 atoms whose images lie 10.6 Å apart. There, at one mean-value k-point, away from Γ, VASP relaxed eleven defect structures with PBEsol, and then, with r²SCAN, the best at each charge that the defect held. A relaxation stops, often at its first step in the second functional, once it is predicted to gain under 4 meV more in the first or 8 meV in the second, and that gain is counted. One that runs out of steps may have up to 50 meV left. The size correction (after Kumagai and Oba) uses a static permittivity of 12.5 to 16.0 by axis.", "VASP then ran DD-RSH-CAM on four of the defect's structures and on the perfect cell, with the atoms held. Those are the states that were stable in r²SCAN or might become so, and the hybrid hasn't tested any other charge. The valence-band top is the perfect cell's highest level, moved by r²SCAN's step from its k-point to the true top, and the gap of 1.9 eV is DD-RSH-CAM's by our DFT code. These values leave out spin–orbit coupling, which hardly changes the ground state's gap. DD-RSH-CAM's share of exact exchange falls from 100% at short range to 14% at long range, which is the inverse of the crystal's electronic permittivity, and is half way between at 0.4 Å.", "Only its likeliest places were calculated, so a lower one may have been missed. Only the nearest neighbours are listed, so longer bonds may be left out.", "A shallow level's depth isn't the hybrid's own, since the model takes its mass and permittivity from the study in r²SCAN."], "caution": "Some of these results are doubtful; see the notes after them.", "values": {"host_band_gap_eV": 1.91, "stable_charges": [1, 0], "transition_levels": [{"charges": "+1/0", "above_valence_band_eV": 1.91, "below_conduction_band_eV": 0.0, "kind": "shallow donor"}]}, "structure": {"cell": {"a": 13.21, "b": 3.96, "c": 6.98, "beta": 99.4}, "sites": [["Hg", "2a", 0, 0, 0], ["Hg", "2a", 0.2428, 0, 0.7271], ["Zn", "2a", 0.4916, 0, 0.4785], ["Zn", "2a", 0.7483, 0, 0.2392], ["S", "2a", 0.1968, 0, 0.0686], ["S", "2a", 0.4386, 0, 0.7799], ["S", "2a", 0.6703, 0, 0.5165], ["S", "2a", 0.9279, 0, 0.317]], "relaxed_in": "r²SCAN", "starting_structure": "a calculated one from the Alexandria database"}, "ground_state": {"method": "r²SCAN", "program": "our DFT code", "energy_above_hull_meV_per_atom": 29, "magnetic_order": "none"}, "notes_on_the_results": {"notes": ["As the Fermi level rises through the gap, the defect's charge goes from +1 to 0. (+1/0) is shallow: no deeper state of its electron was found, and a hydrogen-like model with a calculated band mass of 0.13 free-electron masses binds it by under 0.01 eV. No negative state was found to be stable in the gap (though the crossing (+1/−1) lies only 0.37 eV inside the conduction band).", "Counting from the valence-band top, the study from r²SCAN's energies, in HSE06's gap of 1.5 eV, has (+1/0) shallow, under 0.01 eV from the conduction-band bottom by a hydrogen-like model.", "At a charge of +1, it has 1 S at 1.32 Å.", "These further numbers aren't settled. Another state at a charge of 0 isn't counted, since some of the charge is in a band. If it is counted, then by DD-RSH-CAM's own states, at +1, 0 and −1, (+1/0) lies 0.72 eV inside the conduction band. The energy of so spread an electron depends on the cell. At its one k-point, the perfect crystal's lowest empty level lies 1.02 eV above the conduction-band bottom, and the electron gains up to 0.25 eV by exchange with itself.", "The remaining notes are on the crystal's structure and ground state.", "Without spin–orbit coupling, a narrow gap in r²SCAN of a compound of Sb, Te, Hg or Tl can be too wide as well as too narrow."]}, "run_times": {"this_property": ["Our DFT code, r²SCAN DFPT permittivity and Born charges with their ground state (8 atoms, 128 k-points, further k-points of its own for the field's response): 41 s on 16 vCPUs (AMD EPYC).", "Our DFT code, RPA@r²SCAN dielectric matrix at one q-point with its ground state (8 atoms, 4 k-points, 751 empty bands, 150 eV screening cutoff): 14 s on 16 vCPUs (Intel Xeon).", "Our DFT code, DD-RSH-CAM single point (8 atoms, 80 k-points): 67 s on 16 vCPUs (Intel Xeon).", "Our DFT code, r²SCAN single point (8 atoms, 60 k-points): 12 s on 4 vCPUs (Intel Xeon).", "Our DFT code, HSE06 single point (8 atoms, 80 k-points): 56 s on 16 vCPUs (Intel Xeon).", "Our DFT code, r²SCAN single point with band energies (8 atoms, 135 k-points, bands at 4 k-points): 21 s on 4 vCPUs (Intel Xeon).", "Our DFT code, r²SCAN DFPT Γ-point phonons, permittivity and Born charges with their ground state (8 atoms, 128 k-points, further k-points of its own for the field's response): 67 s on 16 vCPUs (AMD EPYC).", "pydefect, finite-size charge corrections, 13 runs: 2 to 3 s each on 4 vCPUs, summing to 31 s.", "Its runs, timed or not, include those on the perfect crystal, and the semilocal search for the defect's structures."]}}